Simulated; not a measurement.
{"material": "amorphous SiO₂/largely crystalline HfO₂ with an oxide layer of 50% C and 50% Y", "family": "dipole layers between amorphous silica and largely crystalline hafnia", "design": {"dopant": "Y", "codopant": "C", "share": 50}, "added_cations_1e14_per_cm2": {"C": 3.63, "Y": 3.63}, "method": "Learned potentials made this structure. NEP89 quenched the two films, and PET-MAD relaxed them, and then, with every mass set to 25 u, melted the middle of the stack at 5000 K, held it at 3200 K for 4.5 ps, cooled it to 1400 K in 9 ps and then to 100 K, and relaxed it. r²SCAN at 500 eV (PAW, Γ point, dipole correction) then relaxed it for up to 12 steps, towards 0.12 eV/Å. Atoms tagged 0 stayed where the potentials put them, and those tagged 2 moved as one body. The undoped stacks' and crystalline oxides' values were calculated beforehand in the DFT code, with the same PAW files. A threshold shift is the vacuum step of a blank, which is the same stack with a layer of HfO₂, less this stack's. In trials with C alone, no chain of bonds joined the silica to the hafnia in 12 of 16 cells. The shift of such a cell is that of two separate faces with the oxide between them, and not of a bonded gate stack. About half of the carbon was free CO₂.", "check_against_measurements": "This method missed its check: for six elements, differences between mean shifts were 0.32 V off, where 0.25 was allowed and predicting no change gives 0.44. That supports a large change's direction, and not its size. The other quantities are unchecked. No measured shift was compared for C. Measured with Y alone, in other stacks: −0.14 V for 0.1 nm of its oxide, and −0.22 V for 0.7 nm (Zheng et al., IEEE Transactions on Electron Devices, 2022).", "limits": "There is no silicon channel, gate metal or fixed charge, and the layer was put at the interface by hand. The potentials have no explicit long-range electrostatics. PET-MAD's energies favour large dipoles more than r²SCAN's do, so it probably exaggerates differences between layers. The slab's free faces can set its gap. The melt's height is fixed by an assumed volume for each oxide, which the added thickness mostly repeats.", "note": "This is one small glass. Its step scatters from glass to glass by 0.6 to 1.2 V, depending on the layer, so only the mean of many is a prediction. A state's shares are as the DFT code divides it among the atoms, and another division would give other shares.", "zero_of_the_shifts": "The blank only adds HfO₂ to HfO₂, which should shift nothing, yet its vacuum step lies 0.26 ± 0.05 V from that of the stack with no layer, for an unknown cause. So the zero of these shifts is unsure by about that much, and those from the blank were mostly more negative than the measured ones.", "threshold_shift_of_all_cells_V": {"mean": -0.481, "standard_error": 0.088, "cells": 124, "mean_from_the_stack_with_no_layer": -0.215}, "r2SCAN": {"vacuum_step_hafnia_less_silica_eV": 1.076, "slab_gap_eV": 0.731, "highest_filled_state_shares": {"O": 0.95, "Si": 0.01, "Hf": 0.01, "C": 0.02, "Y": 0.02}, "lowest_empty_state_shares": {"O": 0.4, "Si": 0.6, "Hf": 0.0, "C": 0.0, "Y": 0.0}, "threshold_shift_V": -1.849, "largest_force_left_eV_per_angstrom": 1.787, "dopants": {"C": {"effective_coordination_number": 2.66, "oxygen_bond_angstrom": 1.253, "share_of_its_oxygens_on_Si": 0.09, "share_of_its_oxygens_on_Hf": 0.45}, "Y": {"effective_coordination_number": 5.64, "oxygen_bond_angstrom": 2.271, "share_of_its_oxygens_on_Si": 0.06, "share_of_its_oxygens_on_Hf": 0.75}}, "Si_O_Si_bridges": 47, "oxygens_on_one_Si": 2, "O_O_bonds": 0}, "structure_from_the_learned_potentials": {"cell_angstrom": [10.5, 10.5, 30.0], "elements": "O O O O O O Si O O O O Si O Si O O O O O O Si Si O O O Si O O Si Si O O Si O O O Si Si O O O Si O Si O Si O O O O O Si Si Si O O Si Si O Si O Si O Si O O O Si O O O Si O O O Hf O O O Hf Hf Hf O O O Hf Hf O O O O O O O O O O O Hf O O Hf O Hf O Hf O O Hf Hf O O Hf O O Hf Hf Hf O O O O O Hf Hf Hf O O O O O O Hf O O O Hf Hf O O Hf Hf O O O C O O Y O O O O Y C Y O O C O O O C Y O O", "tags": "1000110101101101010001000110101111010011010010111001100011011011001000101211222212112122121222211111122121122121211221122221211112122112111222121111111111111111111111", "positions_angstrom": [[0.103, 5.442, 12.574], [0.661, 9.747, 8.26], [6.392, 0.08, 5.995], [7.056, 6.276, 7.884], [9.248, 1.026, 11.94], [6.602, 4.367, 9.707], [3.548, 4.322, 8.506], [1.105, 0.136, 13.068], [1.014, 5.761, 5.637], [0.91, 0.581, 10.593], [6.076, 7.986, 12.752], [2.032, 4.522, 5.936], [4.016, 6.778, 11.77], [6.555, 9.346, 10.045], [0.21, 8.219, 6.142], [8.715, 2.016, 9.537], [8.786, 9.761, 6.984], [3.616, 5.355, 9.715], [6.623, 9.384, 8.409], [3.448, 2.837, 9.154], [7.683, 5.137, 8.815], [4.626, 8.262, 11.997], [4.848, 4.446, 7.537], [6.923, 8.059, 6.059], [3.56, 4.6, 5.284], [10.358, 6.017, 9.61], [5.008, 4.241, 11.736], [0.083, 6.417, 8.048], [1.522, 10.48, 9.331], [8.781, 2.547, 8.009], [7.443, 8.096, 10.586], [2.501, 4.604, 12.003], [1.965, 9.231, 13.489], [3.393, 9.112, 12.654], [0.452, 0.403, 5.881], [8.434, 7.07, 15.917], [10.4, 6.648, 6.438], [6.131, 1.59, 6.562], [0.614, 4.651, 10.134], [8.887, 7.495, 12.631], [1.228, 3.154, 5.487], [0.945, 4.331, 11.725], [7.602, 1.926, 7.121], [0.953, 1.858, 6.448], [0.249, 7.215, 10.655], [5.069, 4.354, 5.93], [8.779, 5.779, 9.809], [5.038, 9.057, 10.608], [7.322, 2.849, 11.655], [2.431, 1.623, 7.057], [10.278, 2.245, 7.502], [0.356, 1.167, 12.076], [8.04, 1.555, 10.958], [3.51, 1.493, 8.249], [5.62, 2.829, 5.61], [5.017, 1.381, 7.716], [7.39, 7.277, 12.027], [6.571, 4.274, 11.346], [8.871, 6.285, 5.952], [3.809, 5.248, 11.334], [0.691, 2.753, 12.1], [7.275, 6.494, 6.293], [7.152, 5.669, 11.921], [10.411, 7.053, 12.286], [2.263, 4.556, 7.548], [8.531, 4.134, 7.877], [7.057, 0.298, 10.637], [10.399, 9.663, 6.814], [6.222, 5.468, 5.538], [3.064, 0.186, 9.059], [0.972, 7.995, 13.056], [7.186, 9.444, 6.874], [7.44, 5.472, 17.116], [4.069, 10.286, 24.704], [4.041, 1.477, 20.958], [9.309, 8.042, 20.591], [9.306, 2.64, 22.702], [7.566, 7.846, 24.658], [7.572, 10.289, 24.707], [5.817, 3.887, 24.286], [5.774, 2.846, 20.559], [7.568, 1.229, 23.181], [9.263, 9.464, 19.097], [7.442, 4.018, 20.617], [4.067, 2.593, 24.654], [0.369, 0.342, 19.218], [4.072, 6.474, 23.18], [9.319, 0.11, 22.893], [0.486, 1.524, 21.046], [4.066, 5.037, 24.712], [0.86, 7.082, 17.139], [2.312, 2.633, 22.701], [0.572, 5.033, 24.716], [9.314, 7.887, 22.701], [5.821, 0.11, 22.889], [5.936, 1.351, 19.19], [4.491, 3.295, 15.099], [4.112, 6.749, 21.121], [2.307, 2.84, 20.529], [2.573, 6.855, 19.109], [0.674, 4.007, 20.609], [5.821, 9.138, 24.279], [5.814, 2.637, 22.698], [4.121, 5.485, 19.408], [7.567, 5.038, 24.716], [9.34, 2.994, 20.544], [7.658, 6.729, 21.01], [0.562, 2.591, 24.657], [9.316, 3.888, 24.291], [5.792, 8.074, 20.594], [5.82, 5.358, 22.896], [0.81, 9.299, 20.454], [7.569, 6.477, 23.186], [7.393, 9.645, 17.262], [7.465, 9.262, 20.804], [2.322, 9.135, 24.279], [0.572, 6.471, 23.184], [7.597, 0.234, 19.428], [5.814, 9.379, 18.75], [2.328, 7.882, 22.694], [7.561, 2.595, 24.659], [4.076, 7.844, 24.652], [9.32, 5.361, 22.904], [2.372, 8.094, 20.656], [4.068, 1.224, 23.179], [4.111, 3.611, 17.153], [9.282, 4.301, 18.953], [7.602, 1.497, 21.085], [0.524, 6.803, 20.98], [0.577, 7.842, 24.651], [9.211, 1.539, 19.092], [2.32, 5.355, 22.894], [9.32, 9.14, 24.284], [5.488, 3.981, 18.73], [5.821, 6.648, 19.195], [0.57, 10.282, 24.71], [7.616, 5.473, 19.115], [4.095, 0.363, 19.091], [4.056, 4.034, 20.88], [2.317, 0.107, 22.89], [0.568, 1.223, 23.184], [2.318, 3.887, 24.286], [2.172, 1.296, 19.114], [5.821, 7.886, 22.694], [2.649, 3.99, 18.729], [6.232, 9.121, 17.447], [5.506, 8.502, 16.687], [7.923, 2.309, 16.542], [2.95, 7.612, 16.91], [3.065, 9.546, 17.904], [2.459, 2.926, 15.871], [4.043, 9.254, 20.549], [7.642, 5.249, 14.915], [0.604, 5.557, 18.887], [3.423, 2.575, 15.002], [9.645, 8.386, 17.113], [2.278, 9.184, 15.059], [4.09, 1.557, 17.414], [9.008, 2.706, 16.499], [9.153, 6.912, 18.899], [10.112, 3.069, 16.444], [3.288, 1.515, 14.362], [7.837, 5.913, 15.926], [2.313, 0.559, 16.395], [3.958, 5.633, 17.222], [0.406, 10.386, 17.241]]}, "structure_after_r2SCAN": {"cell_angstrom": [10.5, 10.5, 30.0], "elements": "O O O O O O Si O O O O Si O Si O O O O O O Si Si O O O Si O O Si Si O O Si O O O Si Si O O O Si O Si O Si O O O O O Si Si Si O O Si Si O Si O Si O Si O O O Si O O O Si O O O Hf O O O Hf Hf Hf O O O Hf Hf O O O O O O O O O O O Hf O O Hf O Hf O Hf O O Hf Hf O O Hf O O Hf Hf Hf O O O O O Hf Hf Hf O O O O O O Hf O O O Hf Hf O O Hf Hf O O O C O O Y O O O O Y C Y O O C O O O C Y O O", "tags": "1000110101101101010001000110101111010011010010111001100011011011001000101211222212112122121222211111122121122121211221122221211112122112111222121111111111111111111111", "positions_angstrom": [[0.118, 5.629, 12.56], [0.661, 9.747, 8.26], [6.392, 0.08, 5.995], [7.056, 6.276, 7.884], [9.21, 1.072, 11.835], [6.588, 4.372, 9.689], [3.548, 4.322, 8.506], [1.145, 0.309, 12.556], [1.014, 5.761, 5.637], [0.777, 1.117, 10.18], [5.907, 8.155, 12.76], [2.032, 4.522, 5.936], [3.949, 6.831, 11.717], [6.554, 9.308, 10.065], [0.21, 8.219, 6.142], [8.638, 2.045, 9.522], [8.786, 9.761, 6.984], [3.598, 5.374, 9.693], [6.623, 9.384, 8.409], [3.448, 2.837, 9.154], [7.683, 5.137, 8.815], [4.555, 8.325, 11.873], [4.848, 4.446, 7.537], [6.923, 8.059, 6.059], [3.56, 4.6, 5.284], [10.32, 6.119, 9.616], [4.973, 4.281, 11.696], [0.083, 6.417, 8.048], [1.494, 10.553, 9.323], [8.781, 2.547, 8.009], [7.401, 8.128, 10.778], [2.474, 4.658, 11.998], [1.922, 9.498, 13.197], [3.32, 9.236, 12.406], [0.452, 0.403, 5.881], [8.21, 8.286, 15.366], [10.4, 6.648, 6.438], [6.131, 1.59, 6.562], [0.634, 4.801, 10.126], [8.885, 7.621, 12.686], [1.228, 3.154, 5.487], [0.914, 4.498, 11.716], [7.602, 1.926, 7.121], [0.953, 1.858, 6.448], [0.179, 7.366, 10.612], [5.069, 4.354, 5.93], [8.759, 5.811, 9.801], [4.989, 9.029, 10.457], [7.263, 2.879, 11.647], [2.431, 1.623, 7.057], [10.278, 2.245, 7.502], [0.277, 1.404, 11.791], [7.942, 1.578, 10.928], [3.51, 1.493, 8.249], [5.62, 2.829, 5.61], [5.017, 1.381, 7.716], [7.3, 7.314, 12.338], [6.54, 4.328, 11.334], [8.871, 6.285, 5.952], [3.777, 5.292, 11.319], [0.497, 2.964, 12.052], [7.275, 6.494, 6.293], [7.126, 5.71, 11.903], [10.375, 7.228, 12.259], [2.263, 4.556, 7.548], [8.531, 4.134, 7.877], [6.969, 0.324, 10.617], [10.399, 9.663, 6.814], [6.222, 5.468, 5.538], [3.064, 0.186, 9.059], [0.944, 8.198, 12.994], [7.186, 9.444, 6.874], [7.343, 6.498, 16.394], [3.954, 11.243, 24.153], [3.913, 2.417, 20.424], [9.208, 8.988, 20.057], [9.191, 3.596, 22.152], [7.451, 8.803, 24.108], [7.457, 11.246, 24.156], [5.702, 4.844, 23.736], [5.662, 3.77, 20.011], [7.453, 2.186, 22.631], [9.162, 10.401, 18.554], [7.304, 4.99, 19.991], [3.952, 3.55, 24.103], [0.256, 1.282, 18.693], [3.957, 7.43, 22.63], [9.204, 1.066, 22.342], [0.353, 2.467, 20.489], [3.951, 5.994, 24.161], [0.748, 7.948, 16.618], [2.197, 3.59, 22.151], [0.457, 5.99, 24.166], [9.199, 8.844, 22.15], [5.706, 1.067, 22.339], [5.804, 2.237, 18.681], [4.022, 4.222, 14.53], [4.021, 7.679, 20.561], [2.164, 3.767, 20.008], [2.458, 7.717, 18.599], [0.524, 4.938, 20.071], [5.706, 10.095, 23.728], [5.7, 3.594, 22.148], [4.017, 6.373, 18.88], [7.452, 5.995, 24.165], [9.194, 3.932, 19.979], [7.547, 7.668, 20.427], [0.447, 3.548, 24.106], [9.201, 4.845, 23.74], [5.7, 8.975, 20.046], [5.705, 6.314, 22.346], [0.703, 10.237, 19.918], [7.454, 7.434, 22.636], [7.234, 10.689, 16.752], [7.356, 10.207, 20.259], [2.208, 10.092, 23.729], [0.458, 7.428, 22.633], [7.49, 1.168, 18.885], [5.68, 10.261, 18.222], [2.213, 8.839, 22.144], [7.446, 3.552, 24.109], [3.961, 8.801, 24.101], [9.205, 6.318, 22.354], [2.279, 9.028, 20.102], [3.954, 2.181, 22.628], [3.884, 4.45, 16.65], [9.154, 5.221, 18.334], [7.499, 2.473, 20.526], [0.409, 7.75, 20.428], [0.462, 8.798, 24.1], [9.093, 2.472, 18.525], [2.205, 6.312, 22.343], [9.205, 10.097, 23.734], [5.294, 4.817, 18.167], [5.717, 7.529, 18.626], [0.455, 11.239, 24.159], [7.537, 6.439, 18.498], [3.972, 1.266, 18.617], [3.93, 4.961, 20.352], [2.202, 1.064, 22.34], [0.453, 2.18, 22.633], [2.203, 4.844, 23.736], [2.068, 2.21, 18.594], [5.706, 8.843, 22.144], [2.492, 4.888, 18.2], [6.097, 10.109, 16.914], [5.389, 9.51, 16.119], [7.117, 3.496, 15.991], [2.866, 8.444, 16.469], [2.904, 10.374, 17.528], [2.122, 3.681, 15.492], [3.958, 10.187, 20.068], [7.334, 6.662, 14.165], [0.486, 6.473, 18.381], [3.003, 3.434, 14.521], [9.624, 9.326, 16.611], [2.235, 9.843, 14.727], [3.984, 2.377, 16.851], [8.155, 3.901, 15.64], [9.045, 7.855, 18.339], [9.203, 4.268, 15.292], [2.872, 2.385, 13.845], [7.617, 7.145, 15.284], [2.234, 1.332, 15.915], [3.837, 6.475, 16.683], [0.306, 11.294, 16.705]]}, "run_times": ["melt and quench of 2 cells with the learned potential PET-MAD, 64 runs (166 atoms): 2,106 to 6,745 s each on 4 vCPUs (AMD EPYC, Intel Xeon).", "r²SCAN relaxation, 125 runs (166 atoms): 161 to 999 s each on 16 vCPUs (AMD EPYC, Intel Xeon).", "HSE06 single point, 4 runs (166 atoms): 435 to 1,223 s each on 16 vCPUs (AMD EPYC, Intel Xeon)."]}